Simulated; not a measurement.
{"formula": "Co2RhIr3", "space_group": "R-3m", "property": "magnetic ground state among collinear orders", "method": {"name": "r²SCAN", "program": "dft", "known_error": "On metals of V to Ni other than oxides and halides in our tests, it told rightly whether a magnet has a net moment or is an antiferromagnet in 82 of 96, made strong magnets' net moments 14% too large on average, and gave moments to 13 of 22 that have no magnetic order. Its competing phases and elements may have used any of our builds. Put on one zero, their energies agreed within 0.13 meV per atom in nine of ten, but about one magnetic run in fifty ended in another state."}, "notes": ["The moments are spins alone, and a site's is that within a sphere whose radius is about 0.4 of its atom's shortest bond.", "A label such as Co1 counts that element's sites, in the structure's order.", "The values with spin–orbit coupling rest on a further run, with no atom moved and the spins started along c. All the others leave it out.", "r²SCAN puts the magnetic metals Cr, Fe and Co too low in energy beside many of their compounds, so one that has been made can seem unstable, most of all where that element is among its competing phases.", "Plain r²SCAN's moments in the antiferromagnetic metals that we tested were about right where the measured ones are large, but 1 to 2 μB too high where those are about 2 μB or less. Plain r²SCAN also gives moments, small or large, to many metals that have no magnetic order."], "caution": "Some of these results are doubtful; see the notes after them.", "values": {"magnetic_order": "antiferromagnetic", "kind_of_order_is_decided_in_this_method": true, "net_moment_μB_per_formula_unit": 0.0, "site_moments_μB": {"Co1": [2.05, -2.05], "Co2": [2.16, -2.16], "Rh": [0.31, -0.31], "Ir": [0.26, -0.26]}, "with_spin_orbit": {"sizes_of_spin_moments_μB": {"Co": {"from": 2.03, "to": 2.14}, "Rh": 0.31, "Ir": 0.26}}, "without_it_on_the_same_k_points": {"sizes_of_spin_moments_μB": {"Co": {"from": 2.04, "to": 2.15}, "Rh": 0.33, "Ir": 0.27}}, "list_of_orders": [{"order": "the ground state's order (spins opposed in none of the Co1–Co2 pairs at 2.67 Å, none of the Co2–Co2 pairs at 2.67 Å and all of the Co1–Co2 pairs at 6.59 Å)", "energy_meV_per_magnetic_atom": -18.6}, {"order": "parallel spins", "energy_meV_per_magnetic_atom": 0}, {"order": "spins opposed in 1/3 of the Co1–Co2 pairs at 2.67 Å, 1/3 of the Co2–Co2 pairs at 2.67 Å and 1/3 of the Co1–Co2 pairs at 6.59 Å", "energy_meV_per_magnetic_atom": 84}, {"order": "spins opposed in all of the Co1–Co2 pairs at 2.67 Å, none of the Co2–Co2 pairs at 2.67 Å and none of the Co1–Co2 pairs at 6.59 Å", "energy_meV_per_magnetic_atom": 102}]}, "structure": {"cell": {"a": 5.36, "c": 19.163}, "sites": [["Co", "3a", 0, 0, 0], ["Co", "9e", 0.5, 0, 0], ["Rh", "6c", 0, 0, 0.2253], ["Ir", "18h", 0.1662, 0.8338, 0.1079]], "relaxed_in": "r²SCAN", "starting_structure": "a calculated one from the Alexandria database"}, "ground_state": {"method": "r²SCAN", "program": "dft", "energy_above_hull_meV_per_atom": 60}, "notes_on_the_results": {"notes": ["By their coarse meshes of k-points, the list's energies can be several meV off.", "Spins are parallel out to 5.36 Å, and opposed in all of the Co1–Co2 pairs at 6.57 Å and in all of the Co2–Co2 pairs at 6.57 Å. The spins form alternating (001) layers, 6.4 Å apart.", "This is the lowest state found from 11 collinear starts. The list's distances and energies, per Co, are from rougher runs with fewer k-points, on the structure relaxed from parallel spins. With the two compared states relaxed and with the full k-points, this state lies 20 meV per Co below parallel spins. The list leaves out further states, from +123 up."]}}